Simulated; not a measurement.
{"formula": "CuPSe3", "space_group": "R-3", "property": "relaxed structure and formation energy", "method": {"name": "r²SCAN+rVV10", "program": "dft", "known_error": "On layered crystals in our tests, it missed measured formation enthalpies by 0.08 eV per atom and volumes by 1.9% on average. Its competing phases and elements may have used any of our builds. Put on one zero, their energies agreed within 0.13 meV per atom in nine of ten, but about one magnetic run in fifty ended in another state."}, "notes": ["A learned potential took the relaxation's first steps, and DFT finished it. No distortion of lower symmetry was looked for, except any that an order of spins or orbitals brings, so the crystal may be unstable against one.", "The hull is built from a list of measured and predicted phases of these elements, in the same method. Most of those were relaxed by a learned potential and then loosely by DFT, which in a few left the potential's cell as it was.", "In our tests the cohesive energies of 22 transition metals missed by 0.4 eV per atom on average, and a compound carries its elements' errors in proportion.", "The states at the Fermi level are averaged over about 0.1 eV.", "The formation energy is relative to fcc Cu, black P (measured enthalpies usually start from red P or else from white P, which lies higher) and trigonal Se."], "caution": "Some of these results are doubtful; see the notes after them.", "values": {"formation_energy_eV_per_atom": -0.127, "energy_above_hull_meV_per_atom": 5, "cohesive_energy_eV_per_atom": 3.28, "band_gap_eV": 0.0, "states_at_fermi_level_per_eV_per_atom": 0.53, "unenhanced_sommerfeld_coefficient_mJ_per_K2_per_mol_of_atoms": 1.25, "density_g_per_cm3": 5.07, "volume_Å3_per_atom": 21.7, "magnetic_order": "antiferromagnetic", "kind_of_order_is_decided_in_this_method": false, "net_moment_μB_per_formula_unit": 0.0, "dimensions_of_bonding": 2, "is_polar": false, "nearest_neighbours_Å": {"P–Se": 2.19, "Cu–Se": 2.59}, "neighbours": {"Cu": "6 Se at 2.59 Å [CuSe₆ octahedron, angles 85 to 97°]", "P": "3 Se at 2.19 Å and 1 P at 2.22 Å", "Se": "1 P at 2.19 Å and 2 Cu at 2.59 Å"}, "shortest_distances_of_other_pairs_Å": {"Cu–Cu": 3.56}, "lowest_mixture_of_other_formulas": [{"formula": "Cu2PSe4", "space_group": "I-42m", "share_of_atoms": 0.7, "formation_energy_eV_per_atom": -0.164, "structure_is_from": "OQMD"}, {"formula": "P2Se3", "space_group": "P2_1/c", "share_of_atoms": 0.188, "formation_energy_eV_per_atom": -0.069, "structure_is_by_analogy": true}, {"formula": "P2Se7", "space_group": "P-1", "share_of_atoms": 0.113, "formation_energy_eV_per_atom": -0.041, "structure_is_by_analogy": true}], "energy_above_that_mixture_meV_per_atom": 5}, "structure": {"cell": {"a": 6.165, "c": 19.778}, "sites": [["Cu", "6c", 0, 0, 0.1668], ["P", "6c", 0, 0, 0.4439], ["Se", "18f", 0.0005, 0.3459, 0.5823]], "relaxed_in": "r²SCAN+rVV10", "before_relaxation": {"source": "a calculated one from the Open Quantum Materials Database", "space_group": "R-3", "cell": {"a": 6.21, "c": 20.72}, "sites": [["Cu", "6c", 0, 0, 0.1678], ["P", "6c", 0, 0, 0.4458], ["Se", "18f", 0.0019, 0.3473, 0.5796]]}}, "notes_on_the_results": {"notes": ["Through its 6 Se, Cu shares edges with 3 Cu, and corners with 6 P. Through its 3 Se, P shares corners with 6 Cu.", "The strongest bonds, judged by their lengths, form layers, and the shortest contact between those is Se–Se at 3.90 Å.", "Another structure of this formula, one built by analogy with a form of CuPS₃, in space group P4_2/mnm, lies 7 meV per atom above the crystal.", "The magnetic order is undecided, since the lowest states are too close to rank with confidence. DFT often gives a metal weak moments that the real one lacks, so this one's may not be real.", "In its magnetic order, a distortion strains the crystal by up to 0.6% and shifts atoms by up to 0.02 Å, which is averaged out in the structure that is given. Before that averaging, Cu has 6 Se at 2.56 to 2.62 Å."]}, "run_times": {"relaxation_and_ground_state": ["The learned potential PET-MAD, first guess at the structure, which DFT may not use (10 atoms): 11 s on 4 vCPUs (AMD EPYC).", "r²SCAN+rVV10 single point, 3 runs (10 atoms): from 11 s (245 k-points, light settings) to 20 s (98 k-points, spin-polarised, light settings) on 4 vCPUs (Intel Xeon), summing to 44 s.", "r²SCAN+rVV10 single point, 15 runs (spin-polarised, light settings): from 6 s (10 atoms, 256 k-points) to 75 s (10 atoms, 98 k-points) on 16 vCPUs, summing to 7.2 min.", "r²SCAN+rVV10 relaxation, 3 runs (spin-polarised): from 16 s (10 atoms, 196 k-points, 7 steps) to 86 s (20 atoms, 224 k-points, 9 steps) on 16 vCPUs (AMD EPYC), summing to 2.1 min.", "r²SCAN+rVV10 single point with band energies (20 atoms, 224 k-points, bands at 319 k-points, spin-polarised): 2.8 min on 16 vCPUs (AMD EPYC).", "Together these used 3.3 vCPU-hours."]}}